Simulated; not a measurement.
{"step": "Al(CH3CH(CH2)CH3)F* → Al(CH3CH(CH2)CH3)* + F*", "abbreviations": {"CH3CH(CH2)CH3": "isobutyl, C4H9"}, "face": "D0₂₃-ZrAl₃(110)", "about": "Part of a network of reactions for the thermal atomic layer deposition of ZrAl3 on itself. The slab was cut from the crystal at rev-vdW-DF2's lattice (a = 4.007, c = 17.296 Å), and is 8.6 Å thick, with its lowest 57% of atoms held and Al outermost. In rev-vdW-DF2 it had the lowest surface energy of 26 endings of 5 low-index faces that aren't polar, each in its smallest cell, at chemical potentials midway between those of the film's equilibria with its two neighbouring solids. In rev-vdW-DF2's tests of this slab with Cl, CO and an adatom, a finer k-mesh than the energies' moved an energy of adsorption by up to 0.03 eV (1.9%), a wider cell (where the site was the same) by 0.01 eV (0.7%), and more held layers by 0.05 eV (3.6%), where the percentages are of those energies' mean size. The film is taken to be this form of the crystal, though it may grow in another, or be amorphous.", "method": "Plane-wave PAW DFT in our DFT code. rev-vdW-DF2 made the structures and vibrations, from starts that learned potentials proposed, and r²SCAN+rVV10, optB88-vdW and RPBE are single points on those structures. optB88-vdW is close kin to rev-vdW-DF2, so their agreement shows little, and RPBE has no dispersion, so it binds large fragments too weakly. A star marks what is adsorbed. Each fragment is alone in its cell on a clean face, where a film that grows is crowded and rough. Energies are electronic, with no zero-point energy unless they say so. The slab is Al66Zr18, with its lowest 48 atoms held, in a cell of 1.47 nm² by 27.5 Å, with a dipole correction. Its k-mesh is 2×2 shifted for structures and 3×3 shifted for energies, which are extrapolated from a Gaussian smearing of 0.2 eV. Each energy had a search for lower electronic states. rev-vdW-DF2's also tested for a magnet, and the other methods have spin only where it found one. Wavenumbers are with the slab held still, so by the reduced mass the stretch of a bond to one of its atoms is too low, by up to about half where that atom is much the lighter. Reactants and products are each at their lowest found, and apart, from runs that aren't among those timed here. Atoms count as bonded within 1.22 times the sum of their covalent radii plus 0.1 Å, and hollows of different stacking aren't told apart.", "search": "The learned potential PET-MAD began 18 scans and 40 guesses with the bonds half made, and refined the lowest, which it also tried at 24 other places. Another learned potential climbed from 32 copies of the lowest tops. DFT tried 4 of the lowest paths, and a lower one may exist. Moves between sites and conformers are taken to be faster than the step. One calculator jumped between all these structures, which is the likely cause of any warning on its trajectory's energy.", "known_errors": ["Against 15 barriers of small molecules on Ru, Rh, Ir and NiAl, derived from measurements (three are those of functionals that match molecular beams, one of them RPBE), the mean absolute error was 0.41 eV (46% of the mean size) in rev-vdW-DF2, 0.50 (55%) in r²SCAN+rVV10, 0.35 (39%) in optB88-vdW and 0.16 (18%) in RPBE. On average rev-vdW-DF2 put the 7 from the gas 0.56 eV (77%) too low, the 5 splittings on the surface 0.29 eV (31%) too low and the 3 recombinations 0.28 eV (22%) too high. In rev-vdW-DF2, 29 differences between them of over 0.2 eV (0.87 on average) were 58% off, and 86% had the right sign. So rev-vdW-DF2 missed our pass mark (0.2 eV and 25%, with differences under 50% off and 85% right in sign). RPBE met it. Trends between faces are barely tested. No measured case had a halogen, a precursor or a large ligand, or was on Mo or a silicide.", "In all 26 whole reactions that were checked against tabulated enthalpies (of metal halides, carbonyls and RuO₄), all four methods put the way from the gaseous precursor to the film too far uphill, by a mean 1.6 to 1.9 eV a molecule (47% to 57% of the mean size). Their spread doesn't show this error, and how it's shared among the steps is unknown.", "A random 162 steps were searched again on PET-MAD alone, about three times as hard and from another seed. In rev-vdW-DF2 its top was over 0.1 eV lower (about 14% of a typical barrier) in 24, and that much higher in 11. Only 10 of the lower ones were converged saddles that lead to the products, and those were at most 0.5 eV lower.", "As a test of the program alone, VASP made r²SCAN+rVV10 single points on the same structures for 1099 steps of smaller fragments without spin. Its barriers differed from our DFT code's by a mean 0.004 eV (0.6% of their mean size), and by at most 0.03."], "outcome": "The top is a saddle that was converged on DFT's forces, with a negative curvature along its mode. DFT relaxations from its two sides gave the structures before and after it. Those could stop at 0.05 eV/Å, so either may be a shelf and no true minimum.", "top_above_the_reactants_eV": {"rev-vdW-DF2": 0.41, "r²SCAN+rVV10": 0.47, "optB88-vdW": 0.42, "RPBE": 0.33, "range": "0.14 eV, 34% of their mean size (0.06 eV without RPBE)"}, "reaction_energy_eV": {"rev-vdW-DF2": 0.22, "r²SCAN+rVV10": 0.24, "optB88-vdW": 0.26, "RPBE": 0.17, "range": "0.09 eV, 40% of their mean size (0.04 eV without RPBE)", "signs": "agree"}, "rates": {"about": "By transition-state theory, at kT/h over the highest in free energy of the top and the two sides, with no tunnelling, diffusion or count of equivalent paths. Where two fragments meet, a constant is per site, and is to be multiplied by both coverages. The adsorbate's atoms vibrate harmonically on a rigid slab, with imaginary modes and those under 50 cm⁻¹ raised to that, which understates the entropy of what is loosely bound.", "°C": [200, 300, 400], "forward": {"rev-vdW-DF2_zero_point_change_to_the_top_eV": -0.02, "rev-vdW-DF2_prefactor_over_the_top_at_300_°C_per_s": "1.2e+13", "log10_rate_constant_per_s": {"rev-vdW-DF2": [8.9, 9.7, 10.2], "r²SCAN+rVV10": [8.3, 9.1, 9.7], "optB88-vdW": [8.8, 9.5, 10.1], "RPBE": [9.8, 10.4, 10.8], "range": [1.5, 1.3, 1.1], "range_without_RPBE": [0.6, 0.6, 0.5]}}, "backward": {"rev-vdW-DF2_zero_point_change_to_the_top_eV": -0.01, "rev-vdW-DF2_prefactor_over_the_top_at_300_°C_per_s": "5.9e+12", "log10_rate_constant_per_s": {"rev-vdW-DF2": [10.8, 11.2, 11.4], "r²SCAN+rVV10": [10.4, 10.8, 11.1], "optB88-vdW": [11.1, 11.4, 11.6], "RPBE": [11.2, 11.5, 11.7], "range": [0.8, 0.7, 0.6], "range_without_RPBE": [0.7, 0.6, 0.5]}}}, "in_rev-vdW-DF2": {"apart": {"Al(CH3CH(CH2)CH3)F*": "Al to 4 Al and 1 Zr; F to 1 Al", "Al(CH3CH(CH2)CH3)*": "Al to 4 Al and 1 Zr", "F*": "F to 2 Al"}, "along_the_path": {"before": {"eV_against_the_top_on_the_structures_mesh": -0.34, "parting_Al1–F15_Å": 1.89, "bonded": "Al to 3 Al and 1 Zr; F to 1 Al"}, "top": {"eV_against_the_top_on_the_structures_mesh": 0.0, "parting_Al1–F15_Å": 3.42, "bonded": "Al to 4 Al and 1 Zr; F to 1 Al"}, "after": {"eV_against_the_top_on_the_structures_mesh": -0.19, "parting_Al1–F15_Å": 3.88, "bonded": "Al to 4 Al and 1 Zr; F to 2 Al"}}, "at_the_top": {"bonds_to_the_slab_Å": {"Al1–Zr(s)": [2.7], "Al1–Al(s)": [2.82, 2.86, 3.06, 3.13], "F15–Al(s)": [1.74]}, "own_bonds_Å": {"Al1–C2": 1.98, "C2–C5": 1.54, "C5–C7": 1.53, "C5–C11": 1.53}, "bader_charge_e": -0.98, "bader_charges_e": {"Al1": 0.64, "C2": -0.69, "C5": 0.09, "C7": 0.01, "C11": 0.02, "F15": -0.92}, "work_function_eV": {"clean": 4.21, "with_it": 4.14}, "d_band_centre_of_the_bonded_atoms_when_clean_eV": 1.24, "largest_move_of_a_slab_atom_Å": 0.18, "wavenumbers_cm-1": "76i 24 39 44 71 96 117 138 175 215 238 267 341 362 480 497 587 637 785 893 938 944 994 1001 1147 1156 1178 1283 1313 1348 1364 1384 1419 1432 1435 1449 2868 2880 2896 2911 2949 2965 2971 3000 3009", "structure_Å": "Al1 0.00 0.00 1.18; C2 -0.01 -0.20 3.15; H3 -0.60 0.66 3.53; H4 -0.61 -1.10 3.40; C5 1.36 -0.25 3.84; H6 1.18 -0.25 4.94; C7 2.19 1.00 3.52; H8 1.64 1.92 3.74; H9 3.14 1.01 4.07; H10 2.44 1.03 2.44; C11 2.13 -1.53 3.50; H12 3.09 -1.57 4.05; H13 1.55 -2.43 3.75; H14 2.37 -1.57 2.42; F15 0.20 3.38 1.60; Zr(s) 0.11 0.38 -1.49; Al(s) -0.49 2.82 0.12; Al(s) -2.47 0.87 0.04; Al(s) 2.74 -0.15 -0.32; Al(s) 0.73 -2.28 -0.32"}}, "run_times": ["a search for a fragment's poses with the learned potential PET-MAD (99 atoms): 791 s on 16 vCPUs (AMD EPYC).", "a search for a step's saddles with the learned potential PET-MAD (99 atoms): 1,547 s on 16 vCPUs (Intel Xeon).", "rev-vdW-DF2 search for a saddle and its ends in our DFT code, with the learned potential PET-MAD choosing the steps, 2 runs (99 atoms): 441 to 1,573 s each on 16 vCPUs (AMD EPYC, Intel Xeon).", "rev-vdW-DF2 relaxation of a slab in our DFT code (84 atoms): 34 s on 16 vCPUs (Intel Xeon).", "rev-vdW-DF2 single point on a slab in our DFT code, with a search for lower electronic states, 3 runs (84 to 99 atoms): 20 to 343 s each on 16 vCPUs (AMD EPYC).", "r²SCAN+rVV10 single point on a slab in our DFT code, with a search for lower electronic states, 2 runs (84 to 99 atoms): 112 to 280 s each on 16 vCPUs (AMD EPYC, Intel Xeon).", "optB88-vdW single point on a slab in our DFT code, with a search for lower electronic states, 2 runs (84 to 99 atoms): 71 to 82 s each on 16 vCPUs (AMD EPYC, Intel Xeon).", "RPBE single point on a slab in our DFT code, with a search for lower electronic states, 2 runs (84 to 99 atoms): 30 to 31 s each on 16 vCPUs (AMD EPYC).", "searches for saddles and their ends with a learned potential, and not DFT (99 atoms): 17 s on one shared H100.", "rev-vdW-DF2 force constants of an adsorbate by finite differences in our DFT code, 3 runs (99 atoms): 473 to 1,085 s each on 16 vCPUs (AMD EPYC, Intel Xeon)."]}